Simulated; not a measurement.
{"formula": "CsAu2F7", "space_group": "C2/c", "property": "point defect", "of": {"defect": "interstitial H"}, "method": {"name": "r²SCAN supercell at one k-point, searched from several starting structures in PBEsol, corrected for its size, and set against HSE06's band edges", "program": "VASP 6.6.1, with our DFT code for the band edges and the permittivity, and pydefect 0.10.1 for the correction"}, "notes": ["Charges from +1 to −3 were calculated, in a supercell of 80 atoms whose images lie 11.5 Å apart. There, at one mean-value k-point, away from Γ, VASP relaxed 18 defect structures with PBEsol, and then, with r²SCAN, the best at each charge that the defect held. A relaxation stops, often at its first step in the second functional, once it is predicted to gain under 4 meV more in the first or 8 meV in the second, and that gain is counted. One that runs out of steps may have up to 50 meV left. The size correction (after Kumagai and Oba) uses a static permittivity of 4.0 to 5.3 by axis.", "The band edges are HSE06's, by our DFT code, 4.0 eV apart. Aligned by the mean electrostatic potential, HSE06's valence-band top lies 1.06 eV below r²SCAN's, and its conduction-band bottom 0.64 eV above r²SCAN's, whose gap is 2.30 eV with the supercell's settings. These values leave out spin–orbit coupling, which narrows the ground state's gap by 0.13 eV. Unless it is said below, a deep level stays put while those edges move, so its depth changes by that edge's shift.", "Only its likeliest places were calculated, so a lower one may have been missed. Only the nearest neighbours are listed, so longer bonds may be left out.", "The remaining notes are on the crystal's structure and ground state.", "In our tests on compounds of Rh, Ir, Pd, Pt or Au with oxygen or a halogen, the gap in r²SCAN was typically 30 to 50% narrower than HSE06's, which may itself be too wide.", "With spin–orbit coupling a gap in r²SCAN is usually too narrow, so it needn't be nearer the real one than the gap without."], "caution": "Some of these results are doubtful; see the notes after them.", "structure": {"cell": {"a": 11.452, "b": 10.803, "c": 7.464, "beta": 125.14}, "sites": [["Cs", "4e", 0, 0.193, 0.25], ["Au", "8f", 0.1868, 0.3999, 0.8533], ["F", "4e", 0, 0.6805, 0.25], ["F", "8f", 0.1322, 0.0333, 0.0486], ["F", "8f", 0.1421, 0.453, 0.4478], ["F", "8f", 0.2328, 0.2509, 0.7628]], "relaxed_in": "r²SCAN", "starting_structure": "a calculated one from the Materials Project"}, "values": {"stable_charges": null, "transition_levels": null, "formation_energy_with_fermi_level_at_valence_band_top_eV": null, "formation_energy_with_fermi_level_in_mid_gap_eV": null}, "ground_state": {"method": "r²SCAN", "program": "our DFT code", "energy_above_hull_meV_per_atom": 0, "magnetic_order": "none"}, "notes_on_the_results": {"notes": ["The defect's levels aren't settled, since at a charge of −1 and −3 a run didn't finish or didn't settle.", "The study goes on without counting those runs of the defect, so none of the numbers below is settled. As the Fermi level rises through the gap, the defect's charge goes from +1 to 0, then −1. (+1/0) lies 2.20 eV above the valence-band top and 1.81 eV below the conduction-band bottom. (0/−1) lies 3.40 eV above the valence-band top and 0.61 eV below the conduction-band bottom. But one of the defect's orbitals is on the border between those that move with their band edge and those that don't, which leaves its acceptor level (between 3.40 and 4.01 eV above the valence-band top) unsettled. A missing state could only deepen the donor level.", "At a charge of +1, it has 2 F at 1.12 to 1.19 Å, and 2 F atoms have moved 0.7 to 0.8 Å towards it. At a charge of 0, with one unpaired electron and 61% of the atoms' spin on two Au, it has 2 F at 1.11 to 1.19 Å, and 2 F atoms have moved 0.7 to 0.8 Å towards it. At a charge of −1, it has 2 F at 1.14 to 1.17 Å, and 2 F atoms have moved 0.7 to 0.8 Å towards it.", "Formation energy, not settled: 0.95 eV with the Fermi level in mid-gap (−1.05 eV at the valence-band top and 0.54 eV at the conduction-band bottom), under the conditions of growth that favour the defect most, with a chemical potential, counted from the element at 0 K, of −1.78 eV for H, in equilibrium with solid CsAuF₄ from the Materials Project, solid Au₃F₈ from the Materials Project and solid HF from our own calculations. Steam and other gaseous compounds are counted only as solids at 0 K, so in a crystal that hydrogen reduces easily the true energy is higher. Where the energy is below zero, the defect would form until it had moved the Fermi level. From H₂ gas at 1000 K and 1 bar, whatever else that would form, H⁺ costs −2.12 eV with the Fermi level at the valence-band top.", "At a charge of 0 the defect can capture a hole from the valence-band top, which frees 2.20 eV. Its luminescence isn't settled, since its levels aren't, so these numbers are only for information. The atoms then move, by 7.6 amu^½ Å in mass-weighted distance, and give 0.64 eV to phonons, so the emission peaks at 1.56 eV. Of that relaxation, 0.25 eV is the correction for the cell's size, mostly for the ions' polarisation beyond it. The motion and its forces are only those within the cell. By the forces that set off that motion, the phonons' mean energy is 47 meV, and so the Huang–Rhys factor is 14. That makes the band 0.41 eV wide at half its height in the cold, and 0.48 eV at 300 K. The two states' parabolas cross 0.95 eV up, which is the classical barrier to capture without light. Any error in HSE06's gap passes into these energies.", "At a charge of −1 and −3 at least one starting structure didn't settle, or rearranged the whole cell, and is left out. In r²SCAN the lowest state at a charge of −1 came from the proton's own structure, and lies 0.79 eV below the best from the other starting structures. From +1 to that state the H stays bonded to F, and the highest filled orbital then has its largest share, 26%, on one Au."], "on_the_method": {"known_error": "This sort of defect wasn't checked systematically, but donors' levels deeper than 0.1 eV were 0.4 eV from measured ones on average, and anion vacancies' 0.6 eV; formation energies were 0.5 eV off for Schottky and Frenkel pairs, nearly all in halides, and a like calculation of neutral oxygen vacancies was 0.8 eV off."}}, "run_times": {"this_property": ["Our DFT code, r²SCAN single point (20 atoms, 3×3×3 k-mesh): 12 s on 4 vCPUs (Intel Xeon).", "Our DFT code, HSE06 single point with band energies (20 atoms, 3×3×3 k-mesh, bands at 6 k-points): 2.6 min on 16 vCPUs (AMD EPYC).", "Our DFT code, r²SCAN single point with band energies (20 atoms, 48 k-points, bands at 4 k-points): 27 s on 4 vCPUs (Intel Xeon).", "Our DFT code, r²SCAN DFPT Γ-point phonons, permittivity and Born charges with their ground state (20 atoms, 45 k-points, further k-points of its own for the field's response): 76 s on 16 vCPUs (AMD EPYC).", "pydefect, finite-size charge corrections, 18 runs: 2 to 4 s each on 4 vCPUs, summing to 44 s.", "Its runs, timed or not, include those on the perfect crystal, and any on an element, but not those behind its hull of competing phases."]}}